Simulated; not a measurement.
{"formula": "SrY2Si3O10", "space_group": "P-1", "property": "effective masses", "method": {"name": "r²SCAN without spin–orbit coupling or phonons, as the bare bands' conductivity masses, averaged over each edge's carriers at 300 K", "program": "The DFT code and BoltzTraP2 26.3.1", "known_error": "We have no test on bands as narrow as its holes', whose masses depend strongly on the functional, and whose real carriers often hop as small polarons, while in our tests the electrons' masses of 12 semiconductors were 8% off HSE06's."}, "notes": ["A carrier's mass is the harmonic mean over directions.", "The distance to the next band is the least at one k-point, among the states within 0.1 eV of the edge.", "Coordinates of k are in the reciprocal axes of the conventional cell.", "The remaining notes are on the crystal's structure and ground state.", "The gap in r²SCAN is typically 20 to 30% too narrow, by our tests."], "structure": {"cell": {"a": 6.763, "b": 6.901, "c": 9.281, "alpha": 72.31, "beta": 86.39, "gamma": 88.05}, "sites": [["Sr", "2i", 0.0977, 0.4057, 0.3179], ["Y", "2i", 0.3406, 0.237, 0.6903], ["Y", "2i", 0.3609, 0.7458, 0.9927], ["Si", "2i", 0.1651, 0.8583, 0.3319], ["Si", "2i", 0.1726, 0.2272, 0.0412], ["Si", "2i", 0.3791, 0.755, 0.6273], ["O", "2i", 0.0303, 0.2781, 0.618], ["O", "2i", 0.0329, 0.7088, 0.0371], ["O", "2i", 0.1153, 0.0855, 0.2195], ["O", "2i", 0.2397, 0.8859, 0.4883], ["O", "2i", 0.2698, 0.5445, 0.7169], ["O", "2i", 0.3184, 0.3994, 0.0656], ["O", "2i", 0.3226, 0.1029, 0.9546], ["O", "2i", 0.3308, 0.7427, 0.2506], ["O", "2i", 0.3862, 0.8945, 0.7404], ["O", "2i", 0.4116, 0.2929, 0.4482]], "relaxed_in": "r²SCAN", "starting_structure": "a measured one from the Crystallography Open Database"}, "values": {"electron_mass_mₑ": 0.52, "electron_masses_by_direction_mₑ": {"at 13° from the normal to the ab plane": 0.49, "at 24° from b": 0.52, "at 23° from a": 0.54}, "electron_density_of_states_mass_mₑ": 0.51, "effective_density_of_conduction_states_at_300_K_per_cm3": 9e+18, "conduction_bottom_at": "Γ", "distance_to_the_next_conduction_band_eV": 0.44, "hole_mass_mₑ": 7.6, "hole_masses_by_direction_mₑ": {"at 3° from b": 3.2, "at 26° from the normal to the ab plane": 23, "at 26° from a": 30}, "hole_density_of_states_mass_mₑ": 9.5, "effective_density_of_valence_states_at_300_K_per_cm3": 7.4e+20, "valence_top_at": "zone-boundary point k = (0.5, 0.5, 0)", "distance_to_the_next_valence_band_eV": 0.02}, "ground_state": {"method": "r²SCAN", "program": "dft", "energy_above_hull_meV_per_atom": 0, "magnetic_order": "none"}, "run_times": {"this_property": ["r²SCAN single point with band energies, 6 runs (32 atoms, 24 k-points): from 8 s (bands at 1 k-point) to 57 s (bands at 209 k-points) on 16 vCPUs, summing to 3.5 min.", "BoltzTraP2, band interpolation and Boltzmann transport (32 atoms, 8 bands, 552 irreducible k-points): 7 s on 4 vCPUs (AMD EPYC).", "Together these used 57 vCPU-minutes."]}}